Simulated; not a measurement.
{"formula": "Cs2HfI6", "space_group": "Fm-3m", "property": "band gap under pressure", "method": {"name": "r²SCAN+rVV10, from cells of slightly less and more volume with the shape and atoms relaxed, at 0 K", "program": "dft", "known_error": "In our tests of r²SCAN on nine mostly stiff crystals without moments, the gap's dE/d ln V was on average 1.0 eV from the measured one and its dE/dP 7 meV per GPa, though a soft crystal's error per GPa can be many times that."}, "notes": ["The slopes leave out spin–orbit coupling, which can change them.", "The remaining notes are on the crystal's structure and ground state.", "The gap of a halide in r²SCAN+rVV10 is typically 25 to 35% too narrow, by our tests.", "With spin–orbit coupling a gap in r²SCAN+rVV10 is usually too narrow, so it needn't be nearer the real one than the gap without."], "structure": {"cell": {"a": 11.579}, "sites": [["Cs", "8c", 0.25, 0.25, 0.25], ["Hf", "4a", 0, 0, 0], ["I", "24e", 0.2456, 0, 0]], "relaxed_in": "r²SCAN+rVV10", "starting_structure": "a measured one from the Crystallography Open Database"}, "values": {"gap_slope_with_pressure_meV_per_GPa": -102, "gap_slope_with_log_volume_eV": 1.42, "least_direct_gap_slope_with_log_volume_eV": 1.49, "hydrostatic_bulk_modulus_GPa": 13.9}, "ground_state": {"method": "r²SCAN+rVV10", "program": "dft", "energy_above_hull_meV_per_atom": 0, "band_gap_eV": 2.41, "band_gap_with_spin_orbit_eV": 2.19, "magnetic_order": "none"}, "notes_on_the_results": {"notes": ["With 2% less and more volume (steps of 0.02 in ln V), and the shape and atoms relaxed, the pressure changes by +0.30 and −0.26 GPa, which is a bulk modulus of 13.9 GPa.", "The r²SCAN+rVV10 gap changes by −29 meV when squeezed and by +28 meV when stretched, so dE/d ln V is 1.42 eV and dE/dP is −102.1 meV per GPa.", "The least direct gap changes by −31 meV when squeezed and by +29 meV when stretched, so its dE/d ln V is 1.49 eV and its dE/dP is −107.2 meV per GPa."]}, "run_times": {"this_property": ["r²SCAN+rVV10 relaxation in a fixed cell, 3 runs (9 atoms, 5×5×5 k-mesh): from 8 s (2 steps) to 10 s (3 steps) on 16 vCPUs (AMD EPYC), summing to 28 s.", "r²SCAN+rVV10 single point with band energies, 3 runs (9 atoms, 3×3×3 k-mesh, bands at 10 k-points): 9 to 13 s each on 4 vCPUs (AMD EPYC), summing to 32 s.", "Together these used 9.6 vCPU-minutes."]}}